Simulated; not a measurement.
{"formula": "Ce2Hf2O5Se2", "space_group": "I4/mmm", "property": "orbital make-up of the electronic states", "method": {"name": "r²SCAN, with Löwdin's projections of the states", "program": "our DFT code", "known_error": "In our tests on 61 crystals, our DFT code and VASP agreed within 0.05 eV on a centre and 1 point on a share nine times in ten, but another choice of orbitals often changes a share by 10 to 60% of itself, and typically moves a centre by 0.1 eV, or by 0.3 for an early metal's d and 0.7 for a metal's p."}, "notes": ["Our DFT code projects the states on free atoms' orbitals, made orthogonal by Löwdin's method, and our own script averages over energy, so counts and shares are approximate.", "A shell's centre is the mean energy of the middle 80% of its filled states, over all its element's atoms, and its marks are the means around their 10% and 90% points. Its count includes its share of the bonds, so a formally empty shell has one too.", "What a shell has below the lowest energy that is counted, as in the 2s bands of N, O and F, is left out, so its count can be short.", "Energies are from the valence-band top, and states are counted down to −12 eV. A shell may have gaps between its marks, so its centre is a mean and needn't be a level. Weight in a distant band can pull a mark far out, and the centre too.", "The shares of the highest filled and the lowest empty state are means over any states that are degenerate with them. Those within 0.3 eV can differ, since a flatter band nearby can outweigh that state.", "The rest of the states lies in shells that aren't named, such as most elements' outer s, or in no orbital, as between the atoms. Most metals' empty p shells aren't projected on, so their neighbours' counts and shares take in part of that weight.", "The d shell of Ce is wide enough to take in part of the neighbours' states, so its weight in the filled states can be too high.", "These states are calculated without spin–orbit coupling, which would split Ce 4f, Hf 5d and Se 4p.", "The remaining notes are on the crystal's structure and ground state.", "r²SCAN leaves the 4f electron of trivalent Ce at the Fermi level, which can make an insulator a metal. A partly filled 4f shell has several states in r²SCAN, and a calculation can end in one that is up to 0.1 eV per atom above the lowest.", "Beside the open 4f shell of trivalent Ce, Eu or Yb, the gap in r²SCAN usually opens at the 4f levels, and was 4 to 8 times too narrow in our tests on five oxides.", "r²SCAN can choose the wrong magnetic order, or give one to a crystal that really has none."], "caution": "The crystal's structure or ground state is in some doubt; see the notes after the results.", "values": {"filled_shells": {"Ce 5d": {"electrons_per_atom": 1.3, "centre_eV": -4.32, "lower_mark_eV": -6.4, "upper_mark_eV": -2.5}, "Ce 4f": {"electrons_per_atom": 1.2, "centre_eV": -0.49, "lower_mark_eV": -3.3, "upper_mark_eV": -0.1}, "Hf 5d": {"electrons_per_atom": 1.7, "centre_eV": -6.18, "lower_mark_eV": -6.9, "upper_mark_eV": -4.7}, "O 2p": {"electrons_per_atom": 4.9, "centre_eV": -5.44, "lower_mark_eV": -6.9, "upper_mark_eV": -4.0}, "Se 4p": {"electrons_per_atom": 4.6, "centre_eV": -3.09, "lower_mark_eV": -4.7, "upper_mark_eV": -2.1}}, "shares_within_0.3_eV_of_the_valence_band_top_percent": {"Ce 4f": 98, "Ce 5d": 1, "O 2p": 1, "Se 4p": 1}, "shares_within_0.3_eV_of_the_conduction_band_bottom_percent": {"Ce 4f": 94, "Ce 5d": 3, "Hf 5d": 1, "O 2p": 1, "the rest": 1}, "shares_of_the_highest_filled_state_percent": {"Ce 4f": 95, "Se 4p": 4, "O 2p": 1}, "shares_of_the_lowest_empty_state_percent": {"Ce 5d": 52, "Ce 4f": 36, "O 2p": 4, "Hf 5d": 1, "the rest": 7}, "other_spins_edge_below_the_valence_band_top_eV": 1.52, "other_spins_edge_above_the_conduction_band_bottom_eV": 0.17, "top_and_bottom_have_opposite_spins": false}, "structure": {"cell": {"a": 4.033, "c": 24.736}, "sites": [["Ce", "4e", 0, 0, 0.3354], ["Hf", "4e", 0, 0, 0.0782], ["O", "2a", 0, 0, 0], ["O", "8g", 0, 0.5, 0.0992], ["Se", "4e", 0, 0, 0.2042]], "relaxed_in": "r²SCAN", "starting_structure": "a calculated one from the Alexandria database"}, "ground_state": {"method": "r²SCAN", "program": "our DFT code", "energy_above_hull_meV_per_atom": 21, "magnetic_order": "ferromagnetic", "kind_of_order_is_decided_in_this_method": false}, "notes_on_the_results": {"notes": ["The remaining notes are on the crystal's structure and ground state.", "The magnetic order is undecided, since the lowest states are too close to rank with confidence.", "The gap depends on the order: in r²SCAN and on the same k-points, another state, with opposed spins and no net moment, has a gap that is 0.21 eV wider."]}, "run_times": {"this_property": ["Our DFT code, r²SCAN single point with density of states (11 atoms, 8×8×8 k-mesh, 14×14×14 k-mesh for the density of states, spin-polarised): 3.1 min on 16 vCPUs (Intel Xeon)."]}}